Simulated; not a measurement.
{"step": "chd* → cyclo[CH2CHCHCHCHCH]* + H*", "covered_by": "hfac*, 3 in the cell, or 1.9 a nm²", "abbreviations": {"chd": "1,3-cyclohexadiene, C6H8", "hfac": "hexafluoroacetylacetonate, C5HO2F6"}, "face": "Ir(111)", "about": "Part of a network of reactions for the thermal atomic layer deposition of Ir on itself. The slab was cut from the crystal at rev-vdW-DF2's lattice (a = 3.859 Å), and is 11.1 Å thick, with its lowest 67% of atoms held. In rev-vdW-DF2's tests of this slab with Cl, CO and an adatom, a finer k-mesh than the energies' moved an energy of adsorption by up to 0.02 eV (1.0%), a wider cell (where the site was the same) by 0.05 eV (2.3%), and more held layers by 0.06 eV (2.9%), where the percentages are of those energies' mean size.", "method": "Plane-wave PAW DFT in our DFT code. rev-vdW-DF2 made the structures and vibrations, from starts that learned potentials proposed, and r²SCAN+rVV10, optB88-vdW and RPBE are single points on those structures. optB88-vdW is close kin to rev-vdW-DF2, so their agreement shows little. RPBE has no dispersion, so it binds large fragments too weakly, to the slab and to each other. A star marks what is adsorbed. Energies are electronic, with no zero-point energy unless they say so. PET-MAD ran with D3 dispersion. The slab is Ir150, with its lowest 100 atoms held, in a cell of 1.61 nm² by 30 Å, with a dipole correction. Its k-mesh is 2×2 shifted for structures and 3×3 shifted for energies, which are extrapolated from a Gaussian smearing of 0.2 eV. Each energy had a search for lower electronic states. rev-vdW-DF2's also tested for a magnet, and the other methods have spin only where it found one. In a bond or a structure the slab's atoms are marked (s) and the layer's (l), and z is from the slab's highest atom under the layer alone. Atoms count as bonded within 1.22 times the sum of their covalent radii plus 0.1 Å, and hollows of different stacking aren't told apart. Wavenumbers are with the slab held still, so by the reduced mass the stretch of a bond to one of its atoms is too low, by up to about half where that atom is much the lighter. The layer is held still too, so the stretch of a heavy atom's bond to one of its light atoms can be several times too low. The layer's copies are spectators, and whatever the equation names is added to them. Every structure has that same count, which stay whole on the slab but are arranged anew, and its energy is taken against the layer alone, as its own search arranged it, which needn't be the lowest way. What is added can squeeze the spectators into the rest of a small cell, which can cost more than on a wide face at this coverage. Only a metal atom that is added, bare or in a complex, may bond to spectators, and not if one of its ligands is their like. Any other bond to one counts as another species, and so as another step. Whether such a layer would form, or last at a process's temperature, isn't tested here. Each reactant and product is at its lowest found, in a cell of its own with the whole layer.", "the_layer_alone_in_rev-vdW-DF2": {"copies_by_their_bonds": {"C to 1 Ir (×2); O to 1 Ir (×2)": 3}}, "search": "The learned potential PET-MAD began 18 scans and 40 guesses with the bonds half made, tried tops in 64 further arrangements of the spectators, and refined the lowest. DFT tried 3 of its lowest paths, and a lower one may exist. Moves between sites, of the spectators too, are taken to be faster than the step.", "known_errors": ["Against 15 barriers of small molecules on Ru, Rh, Ir and NiAl, derived from measurements (three are those of functionals that match molecular beams, one of them RPBE), the mean absolute error was 0.41 eV (46% of the mean size) in rev-vdW-DF2, 0.50 (55%) in r²SCAN+rVV10, 0.35 (39%) in optB88-vdW and 0.16 (18%) in RPBE. On average rev-vdW-DF2 put the 7 from the gas 0.56 eV (77%) too low, the 5 splittings on the surface 0.29 eV (31%) too low and the 3 recombinations 0.28 eV (22%) too high. In rev-vdW-DF2, 29 differences between them of over 0.2 eV (0.87 on average) were 58% off, and 86% had the right sign. So rev-vdW-DF2 missed our pass mark (0.2 eV and 25%, with differences under 50% off and 85% right in sign). RPBE met it. Trends between faces are barely tested. No measured case had a halogen, a precursor or a large ligand, or was on Mo or a silicide.", "That check is of clean faces. Among spectators only two values were checked, water's binding among O on Ru and CO's barrier to burning among O on Rh (with 0.44 of a layer, against the measured 0.5), and the mean absolute error was 0.18 eV (20% of the mean size) in rev-vdW-DF2, 0.33 (37%) in r²SCAN+rVV10, 0.18 (21%) in optB88-vdW and 0.27 (30%) in RPBE. These are too few for a pass.", "A lower arrangement may exist. A fragment that is no step's reactant has seldom had such a start.", "Of 161 random states and tops on covered faces, a search twice as long from another seed found one lower by over 0.1 eV for 29 (18%), by 1.12 eV at most, and only a higher one for 25. It found one for 1 of the 2 that had none.", "In 14 random cases with no spin in the narrower cells, VASP's r²SCAN+rVV10 gave the saddles' heights over their two ends within 0.008 eV of this program's on average (1.0% of their mean size), and 0.04 eV at worst."], "outcome": "The top is a saddle that was converged on DFT's forces, with a negative curvature along its mode. DFT relaxations from its two sides gave the structures before and after it. Those could stop at 0.05 eV/Å, so either may be a shelf and no true minimum.", "top_above_the_reactants_eV": {"covered": {"rev-vdW-DF2": 0.45, "r²SCAN+rVV10": 0.41, "optB88-vdW": 0.54, "RPBE": 0.64, "range": "0.23 eV, 45% of their mean size (0.13 eV without RPBE)"}, "clean": {"rev-vdW-DF2": 0.44, "r²SCAN+rVV10": 0.4, "optB88-vdW": 0.53, "RPBE": 0.56}}, "top_above_the_free_molecule_eV": {"covered": {"rev-vdW-DF2": -2.05, "r²SCAN+rVV10": -2.58, "optB88-vdW": -1.96, "RPBE": 0.55, "range": "3.13 eV, 175% of their mean size (0.62 eV without RPBE)", "signs": "differ, but only by RPBE's"}, "clean": {"rev-vdW-DF2": -2.09, "r²SCAN+rVV10": -2.56, "optB88-vdW": -1.85, "RPBE": -0.25}}, "rise_of_the_top_from_the_clean_face_eV": {"rev-vdW-DF2": 0.04, "r²SCAN+rVV10": -0.02, "optB88-vdW": -0.1, "RPBE": 0.8, "range": "0.90 eV, 375% of their mean size (0.14 eV without RPBE)", "signs": "differ"}, "rates": {"about": "By transition-state theory, at kT/h over the highest in free energy of the top and the two sides, with no tunnelling, diffusion or count of equivalent paths. Where two fragments meet, a constant is per site, and is to be multiplied by both coverages. The adsorbate's atoms vibrate harmonically on a rigid slab, with imaginary modes and those under 50 cm⁻¹ raised to that, which understates the entropy of what is loosely bound. They leave out the layer's own vibrations and the entropy of its arrangements. The products apart have no energy here, so no rise to them is counted.", "°C": [200, 300, 400], "forward": {"rev-vdW-DF2_zero_point_change_to_the_top_eV": -0.11, "rev-vdW-DF2_prefactor_over_the_top_at_300_°C_per_s": "5.1e+12", "log10_rate_constant_per_s": {"rev-vdW-DF2": [9.0, 9.7, 10.2], "r²SCAN+rVV10": [9.5, 10.1, 10.5], "optB88-vdW": [8.0, 8.9, 9.5], "RPBE": [6.9, 8.0, 8.8], "range": [2.6, 2.1, 1.7], "range_without_RPBE": [1.5, 1.2, 1.0]}}, "from_the_gas": {"about": "Of an ideal gas that is trapped at every collision, and then either leaves or takes this step, on 15 sites a nm². It assumes a free way to where the path begins, which may be a ready hole in the layer, so the real chance may be orders of magnitude lower.", "collisions_per_site_and_s_at_10_Pa": [9000.0, 8200.0, 7600.0], "log10_chance_per_collision_if_the_way_in_is_free": {"rev-vdW-DF2": [0.0, 0.0, 0.0], "r²SCAN+rVV10": [0.0, 0.0, 0.0], "optB88-vdW": [0.0, 0.0, 0.0], "RPBE": [-11.3, -10.4, -9.6], "range": [11.3, 10.4, 9.6], "range_without_RPBE": [0.0, 0.0, 0.0]}}}, "in_rev-vdW-DF2": {"apart": {"chd*": "C to 1 Ir (×4)", "H*": "H to 1 Ir"}, "along_the_path": {"before": {"eV_against_the_top_on_the_structures_mesh": -0.44, "parting_C7–H8_Å": 1.15, "bonded": "C to 1 Ir (×4)"}, "top": {"eV_against_the_top_on_the_structures_mesh": 0.0, "parting_C7–H8_Å": 1.53, "bonded": "C to 1 Ir (×5); H to 1 Ir"}, "after": {"eV_against_the_top_on_the_structures_mesh": -0.53, "parting_C7–H8_Å": 2.5, "bonded": "C to 1 Ir (×5); H to 2 Ir"}}, "at_the_top": {"bonds_to_the_slab_Å": {"C1–Ir(s)": [2.21], "C3–Ir(s)": [2.21], "C5–Ir(s)": [2.16], "C7–Ir(s)": [2.39], "H8–Ir(s)": [1.62], "C13–Ir(s)": [2.14]}, "own_bonds_Å": {"C1–C3": 1.47, "C3–C5": 1.44, "C5–C7": 1.49, "C7–C10": 1.51, "C1–C13": 1.5, "C10–C13": 1.53}, "bader_charge_e": 0.14, "bader_charges_e": {"C1": -0.09, "C3": -0.08, "C5": -0.07, "C7": -0.06, "C10": 0.04, "C13": -0.09}, "work_function_eV": {"the_layer_alone": 6.14, "with_it": 5.61}, "wavenumbers_cm-1": "726i 144 163 168 287 343 389 437 455 514 541 558 605 792 808 841 876 886 910 939 987 1017 1044 1061 1117 1161 1166 1214 1281 1304 1322 1350 1372 1422 2085 2854 2954 2975 2986 3033 3042 3049", "to_the_nearest_spectators_Å": ["H12–O(l) 2.01", "H6–F(l) 2.49", "H4–F(l) 2.53"], "structure_Å": "C1 0.00 0.00 1.99; H2 0.74 0.54 2.60; C3 0.09 -1.47 2.05; H4 1.04 -1.90 2.36; C5 -1.06 -2.33 2.05; H6 -0.90 -3.37 2.35; C7 -2.43 -1.80 2.31; H8 -3.78 -1.85 1.58; H9 -2.98 -2.49 2.98; C10 -2.37 -0.38 2.83; H11 -1.97 -0.45 3.87; H12 -3.36 0.09 2.90; C13 -1.41 0.50 2.03; H14 -1.47 1.55 2.37; Ir(s) 0.82 0.41 -0.02; Ir(s) -0.48 -2.01 -0.01; Ir(s) -3.22 -1.90 0.06; Ir(s) -1.87 0.50 -0.07; O(l) -4.75 1.07 1.84; F(l) -1.82 -5.60 2.95; F(l) 3.03 -3.25 3.17"}}, "notes": ["Some of the clean face's values are from a cell of another width."], "doubts": ["The barrier to getting through the layer from the gas has no estimate here, and may be what limits this step."], "run_times": ["a search for a fragment's layers with the learned potential PET-MAD (234 atoms): 5,997 s on 16 vCPUs (AMD EPYC).", "anneals by molecular dynamics, and relaxations with a learned potential, and not DFT (192 atoms): 169 s on one shared H100.", "relaxations with a learned potential, and not DFT (192 atoms): 3 s on one shared H100.", "rev-vdW-DF2 relaxation of a slab in our DFT code, 4 runs (192 atoms): 476 to 725 s each on 16 vCPUs (AMD EPYC).", "a run of our DFT code that needed more memory, 2 runs (192 atoms): 425 to 481 s each on 16 vCPUs (AMD EPYC).", "a run of our DFT code that needed more memory (192 atoms): 1,212 s on 32 vCPUs (AMD EPYC).", "rev-vdW-DF2 single point on a slab in our DFT code, with a search for lower electronic states (192 atoms): 1,584 s on 60 vCPUs (Intel Xeon).", "a search for a fragment's poses with the learned potential PET-MAD (164 atoms): 1,058 s on 16 vCPUs (AMD EPYC).", "a search for a step's saddles with the learned potential PET-MAD, 2 runs (164 to 206 atoms): 1,349 to 2,089 s each on 16 vCPUs (AMD EPYC, Intel Xeon).", "a search for a fragment's poses among spectators with the learned potential PET-MAD (206 atoms): 1,185 s on 16 vCPUs (Intel Xeon).", "rev-vdW-DF2 search for a saddle and its ends in our DFT code, with the learned potential PET-MAD choosing the steps (206 atoms): 3,184 s on 16 vCPUs (Intel Xeon).", "rev-vdW-DF2 single point on a slab in our DFT code, with a search for lower electronic states, 2 runs (192 to 206 atoms): 822 to 1,171 s each on 32 vCPUs (AMD EPYC).", "r²SCAN+rVV10 single point on a slab in our DFT code, with a search for lower electronic states (192 atoms): 1,039 s on 16 vCPUs (AMD EPYC).", "optB88-vdW single point on a slab in our DFT code, with a search for lower electronic states (192 atoms): 357 s on 16 vCPUs (AMD EPYC).", "RPBE single point on a slab in our DFT code, with a search for lower electronic states (192 atoms): 304 s on 16 vCPUs (AMD EPYC).", "rev-vdW-DF2 single point on a slab in our DFT code, with a search for lower electronic states (192 atoms): 203 s on 16 vCPUs (AMD EPYC).", "r²SCAN+rVV10 single point on a slab in our DFT code, with a search for lower electronic states (206 atoms): 567 s on 32 vCPUs (AMD EPYC).", "optB88-vdW single point on a slab in our DFT code, with a search for lower electronic states (206 atoms): 129 s on 32 vCPUs (AMD EPYC).", "RPBE single point on a slab in our DFT code, with a search for lower electronic states (206 atoms): 119 s on 32 vCPUs (AMD EPYC).", "rev-vdW-DF2 force constants of an adsorbate by finite differences in our DFT code, 3 runs (206 atoms): 1,328 to 1,968 s each on 16 vCPUs (AMD EPYC)."]}